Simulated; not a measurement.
{"formula": "Rb3CuBr5", "space_group": "Ibam", "property": "magnetic ground state among collinear orders", "method": {"name": "r²SCAN+rVV10", "program": "dft", "known_error": "On insulators without a U in our tests, it told rightly whether a magnet has a net moment or is an antiferromagnet in 124 of 135, missed measured ordered moments by 0.4 μB on average, and gave an order to 9 of 22 that really have none. Its competing phases and elements may have used any of our builds. Put on one zero, their energies agreed within 0.13 meV per atom in nine of ten, but about one magnetic run in fifty ended in another state."}, "notes": ["The moments are spins alone, and a site's is that within a sphere whose radius is about 0.4 of its atom's shortest bond.", "A label such as Br2 counts that element's sites, in the structure's order.", "Without a U, the gap in r²SCAN+rVV10 of a compound with moments on an open d shell can be several times too narrow."], "caution": "Some of these results are doubtful; see the notes after them.", "values": {"magnetic_order": "ferromagnetic", "kind_of_order_is_decided_in_this_method": false, "net_moment_μB_per_formula_unit": 1.0, "magnetisation_T": 0.038, "site_moments_μB": {"Cu": 0.52, "Br2": 0.07}, "list_of_orders_from_another_structure_or_filling": [{"order": "parallel spins", "energy_meV_per_magnetic_atom": 0}, {"order": "spins opposed in half of the Cu–Cu pairs at 6.36 Å and none at 7.49 Å", "energy_meV_per_magnetic_atom": 0.0}, {"order": "spins opposed in all of the Cu–Cu pairs at 6.36 Å and all at 7.49 Å", "energy_meV_per_magnetic_atom": 0.1}, {"order": "spins opposed in none of the Cu–Cu pairs at 6.36 Å and all at 7.49 Å", "energy_meV_per_magnetic_atom": 0.1}]}, "structure": {"cell": {"a": 8.845, "b": 9.152, "c": 14.975}, "sites": [["Rb", "4a", 0, 0, 0.25], ["Rb", "8j", 0.1608, 0.3444, 0], ["Cu", "4b", 0.5, 0, 0.25], ["Br", "4c", 0, 0, 0], ["Br", "16k", 0.1316, 0.3428, 0.3491]], "relaxed_in": "r²SCAN+rVV10", "starting_structure": "a calculated one from the Alexandria database"}, "ground_state": {"method": "r²SCAN+rVV10", "program": "dft", "energy_above_hull_meV_per_atom": 15}, "notes_on_the_results": {"notes": ["By their coarse meshes of k-points, the list's energies can be several meV off.", "The runs in the list of orders had another structure, spin state or filling of the orbitals than the ground state, so their energies don't measure the coupling of its spins.", "The lowest orders that were compared lie within 1 meV per magnetic atom of each other, so in this method the crystal would order only below about 10 K, if at all, unless other pairs of spins couple more strongly.", "The crystal's relaxation began in space group I4/mcm with 18 atoms in the primitive cell, and didn't keep that symmetry.", "The magnetic order is undecided, since the lowest states are too close to rank with confidence. One of them has opposed spins and no net moment, and the values are for another.", "This is the lowest state found from 15 collinear starts. The list's distances and energies, per Cu, are from rougher runs with fewer k-points, on one structure close to the final one. With the two compared states relaxed and with the full k-points, the best other state (spins opposed in all of the pairs at 6.36 Å and all at 7.49 Å) lies 0.1 meV per Cu higher. The gap depends on the order: in r²SCAN+rVV10 and on the same k-points, another state, with opposed spins and no net moment, has a gap that is 0.07 eV wider. The list leaves out further states, from +0.4 up.", "The starting structure's symmetry leaves electrons in a partly filled degenerate level, so strains that split it were tried too, and led to this state.", "Parallel spins gain 124 meV per Cu on leaving the crystal's symmetry, under which the electrons share a degenerate level's orbitals equally. That comes from filling some of those orbitals rather than others, together with the distortion, and mostly from the filling if the atoms hardly move."]}}